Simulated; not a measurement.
{"formula": "MoO3", "space_group": "P2_1/c", "property": "Raman spectrum", "method": {"name": "harmonic modes at Γ, from force constants, Born charges and Raman tensors by perturbation theory in r²SCAN, with Placzek's formula for a powder's areas at 532 nm and 300 K, off resonance", "program": "The DFT code, with our own scripts for the modes, their symmetries and their areas", "known_error": "In our tests on 40 insulators, half of 110 measured Raman lines were met within 1.4%, and nine in ten within 7%; the line of largest area was the one that is measured strongest in 8 of 10 crystals (whose spectra we took from memory), and no efficiency was set against a measured one."}, "notes": ["Strongest means of largest area. Widths aren't calculated, and a narrow line may stand taller.", "Only a few kinds of bond are examined in naming a mode's motion, so it may also stretch others.", "The remaining notes are on the crystal's structure and ground state.", "The gap in r²SCAN is typically 20 to 30% too narrow, by our tests."], "caution": "Some of these results are doubtful; see the notes after them.", "structure": {"cell": {"a": 7.192, "b": 7.62, "c": 10.526, "beta": 131.97}, "sites": [["Mo", "4e", 0.0389, 0.0436, 0.2871], ["Mo", "4e", 0.4589, 0.5349, 0.7083], ["O", "4e", 0.0221, 0.239, 0.7294], ["O", "4e", 0.2073, 0.0139, 0.9976], ["O", "4e", 0.2136, 0.0538, 0.5039], ["O", "4e", 0.284, 0.5351, 0.2835], ["O", "4e", 0.2864, 0.5357, 0.7883], ["O", "4e", 0.4894, 0.739, 0.2071]], "relaxed_in": "r²SCAN", "starting_structure": "a calculated one from the Materials Project"}, "values": {"lines_allowed_by_symmetry": 48, "strongest_line_cm-1": 859, "strongest_line_percent_of_area": 38, "strongest_line_efficiency_1e-9_per_cm_per_sr": 5100, "total_efficiency_1e-9_per_cm_per_sr": 13000, "lines": [{"frequency_cm-1": 43, "symmetry": "Bg", "area_percent_of_strongest": null, "kinetic_energy_and_motion": "Mo 96%"}, {"frequency_cm-1": 52, "symmetry": "Ag", "area_percent_of_strongest": 29, "kinetic_energy_and_motion": "Mo 83%, O 17%"}, {"frequency_cm-1": 72, "symmetry": "Ag", "area_percent_of_strongest": 31, "kinetic_energy_and_motion": "O 70%, Mo 30%"}, {"frequency_cm-1": 81, "symmetry": "Ag", "area_percent_of_strongest": 9, "kinetic_energy_and_motion": "O 79%, Mo 21%"}, {"frequency_cm-1": 89, "symmetry": "Ag", "area_percent_of_strongest": 7, "kinetic_energy_and_motion": "Mo 53%, O 47%"}, {"frequency_cm-1": 106, "symmetry": "Bg", "area_percent_of_strongest": "<1", "kinetic_energy_and_motion": "Mo 57%, O 43%"}, {"frequency_cm-1": 118, "symmetry": "Ag", "area_percent_of_strongest": "<1", "kinetic_energy_and_motion": "Mo 51%, O 49%"}, {"frequency_cm-1": 120, "symmetry": "Bg", "area_percent_of_strongest": "<1", "kinetic_energy_and_motion": "O 89%"}, {"frequency_cm-1": 164, "symmetry": "Ag", "area_percent_of_strongest": 2, "kinetic_energy_and_motion": "O 55%, Mo 45%"}, {"frequency_cm-1": 169, "symmetry": "Bg", "area_percent_of_strongest": "<1", "kinetic_energy_and_motion": "Mo 66%, O 34%"}, {"frequency_cm-1": 184, "symmetry": "Bg", "area_percent_of_strongest": "<1", "kinetic_energy_and_motion": "O 69%, Mo 31%"}, {"frequency_cm-1": 185, "symmetry": "Ag", "area_percent_of_strongest": 1, "kinetic_energy_and_motion": "O 64%, Mo 36%"}, {"frequency_cm-1": 187, "symmetry": "Bg", "area_percent_of_strongest": "<1", "kinetic_energy_and_motion": "O 89%"}, {"frequency_cm-1": 193, "symmetry": "Ag", "area_percent_of_strongest": "<1", "kinetic_energy_and_motion": "Mo 70%, O 30%"}, {"frequency_cm-1": 202, "symmetry": "Bg", "area_percent_of_strongest": "<1", "kinetic_energy_and_motion": "O 52%, Mo 48%"}, {"frequency_cm-1": 236, "symmetry": "Bg", "area_percent_of_strongest": "<1", "kinetic_energy_and_motion": "O 70%, Mo 30%"}, {"frequency_cm-1": 252, "symmetry": "Ag", "area_percent_of_strongest": 2, "kinetic_energy_and_motion": "O 72%, Mo 28%"}, {"frequency_cm-1": 259, "symmetry": "Bg", "area_percent_of_strongest": "<1", "kinetic_energy_and_motion": "O 72%, Mo 28%"}, {"frequency_cm-1": 268, "symmetry": "Ag", "area_percent_of_strongest": 3, "kinetic_energy_and_motion": "O 79%, Mo 21%"}, {"frequency_cm-1": 273, "symmetry": "Ag", "area_percent_of_strongest": "<1", "kinetic_energy_and_motion": "O 90%"}, {"frequency_cm-1": 279, "symmetry": "Bg", "area_percent_of_strongest": "<1", "kinetic_energy_and_motion": "O 92%"}, {"frequency_cm-1": 291, "symmetry": "Bg", "area_percent_of_strongest": 2, "kinetic_energy_and_motion": "O 89%"}, {"frequency_cm-1": 314, "symmetry": "Ag", "area_percent_of_strongest": 1, "kinetic_energy_and_motion": "O 93%"}, {"frequency_cm-1": 320, "symmetry": "Bg", "area_percent_of_strongest": 2, "kinetic_energy_and_motion": "O 89%"}, {"frequency_cm-1": 332, "symmetry": "Bg", "area_percent_of_strongest": "<1", "kinetic_energy_and_motion": "O 94%"}, {"frequency_cm-1": 342, "symmetry": "Ag", "area_percent_of_strongest": 2, "kinetic_energy_and_motion": "O 86%"}, {"frequency_cm-1": 348, "symmetry": "Bg", "area_percent_of_strongest": "<1", "kinetic_energy_and_motion": "O 93%"}, {"frequency_cm-1": 356, "symmetry": "Ag", "area_percent_of_strongest": "<1", "kinetic_energy_and_motion": "O 89%"}, {"frequency_cm-1": 366, "symmetry": "Bg", "area_percent_of_strongest": "<1", "kinetic_energy_and_motion": "O 84%, Mo 16%"}, {"frequency_cm-1": 394, "symmetry": "Bg", "area_percent_of_strongest": 1, "kinetic_energy_and_motion": "O 67%, Mo 33%"}, {"frequency_cm-1": 396, "symmetry": "Ag", "area_percent_of_strongest": 1, "kinetic_energy_and_motion": "O 96%"}, {"frequency_cm-1": 416, "symmetry": "Ag", "area_percent_of_strongest": 1, "kinetic_energy_and_motion": "O 99%"}, {"frequency_cm-1": 416, "symmetry": "Bg", "area_percent_of_strongest": "<1", "kinetic_energy_and_motion": "O 95%"}, {"frequency_cm-1": 431, "symmetry": "Ag", "area_percent_of_strongest": 1, "kinetic_energy_and_motion": "O 98%"}, {"frequency_cm-1": 466, "symmetry": "Ag", "area_percent_of_strongest": 1, "kinetic_energy_and_motion": "Mo 64%, O 36%"}, {"frequency_cm-1": 489, "symmetry": "Ag", "area_percent_of_strongest": 7, "kinetic_energy_and_motion": "O 100%; stretches Mo–O"}, {"frequency_cm-1": 496, "symmetry": "Bg", "area_percent_of_strongest": "<1", "kinetic_energy_and_motion": "Mo 62%, O 38%"}, {"frequency_cm-1": 523, "symmetry": "Bg", "area_percent_of_strongest": "<1", "kinetic_energy_and_motion": "O 100%; stretches Mo–O"}, {"frequency_cm-1": 750, "symmetry": "Ag", "area_percent_of_strongest": 51, "kinetic_energy_and_motion": "O 89%; stretches Mo–O"}, {"frequency_cm-1": 751, "symmetry": "Bg", "area_percent_of_strongest": "<1", "kinetic_energy_and_motion": "O 84%, Mo 16%; stretches Mo–O"}, {"frequency_cm-1": 765, "symmetry": "Ag", "area_percent_of_strongest": 1, "kinetic_energy_and_motion": "O 90%; stretches Mo–O"}, {"frequency_cm-1": 821, "symmetry": "Ag", "area_percent_of_strongest": "<1", "kinetic_energy_and_motion": "O 86%; stretches Mo–O"}, {"frequency_cm-1": 835, "symmetry": "Bg", "area_percent_of_strongest": "<1", "kinetic_energy_and_motion": "O 88%; stretches Mo–O"}, {"frequency_cm-1": 859, "symmetry": "Ag", "area_percent_of_strongest": 100, "kinetic_energy_and_motion": "O 91%; stretches Mo–O"}, {"frequency_cm-1": 916, "symmetry": "Bg", "area_percent_of_strongest": "<1", "kinetic_energy_and_motion": "O 80%, Mo 20%; stretches Mo–O"}, {"frequency_cm-1": 985, "symmetry": "Bg", "area_percent_of_strongest": "<1", "kinetic_energy_and_motion": "O 91%; stretches Mo–O"}, {"frequency_cm-1": 1007, "symmetry": "Ag", "area_percent_of_strongest": "<1", "kinetic_energy_and_motion": "O 94%; stretches Mo–O"}, {"frequency_cm-1": 1028, "symmetry": "Bg", "area_percent_of_strongest": "<1", "kinetic_energy_and_motion": "O 97%; stretches Mo–O"}], "optical_modes_by_where_symmetry_allows_them": {"Raman": "24Ag + 24Bg", "infrared": "23Au + 22Bu"}, "mean_electronic_permittivity": 5.48}, "measured": ["Measured on MoO3 (Pnma): electronic permittivity 5.31."], "ground_state": {"method": "r²SCAN", "program": "dft", "energy_above_hull_meV_per_atom": 0, "magnetic_order": "none"}, "notes_on_the_results": {"notes": ["Its lines under 50 cm⁻¹ aren't counted among the strongest, in the shares or in the efficiencies. They lie close to the laser's own line, and their areas go nearly as the inverse square of an unsure frequency. As calculated, and in percent of the strongest line above 50 cm⁻¹, the area is under 1 at 43 cm⁻¹.", "In the vibration at 859 cm⁻¹, with the largest move of an atom taken as 0.1 Å, the first-order changes of length include −0.01 to +0.11 Å for Mo–O (1.72 to 1.91 Å long, and changing most at 1.72).", "With a least direct gap of only 1.95 eV in r²SCAN, the Raman strengths are rough, and in our test a gap of 1.2 eV gave ZnO the wrong strongest line. They grow fast as a gap narrows, so any error in the gap shows in them, and a laser of 2.33 eV that is near the real gap, or above it, gives other strengths, by resonance.", "The polar mode at 80 cm⁻¹ is so soft that a small error in the forces would move it far.", "A separate calculation of its harmonic spectrum, by frozen waves, found no imaginary mode at its own wavevectors."]}, "run_times": {"this_property": ["r²SCAN DFPT Γ-point phonons, permittivity and Born charges with their ground state (32 atoms, 36 k-points, further k-points of its own for the field's response): 2.8 min on 16 vCPUs (AMD EPYC).", "r²SCAN DFPT Γ-point phonons with their ground state (32 atoms, 128 k-points): 3.6 min on 16 vCPUs (AMD EPYC).", "r²SCAN DFPT Raman tensors and χ⁽²⁾ with their ground state (32 atoms, 36 k-points, 60-point k-mesh for the density and further k-points of its own for the field's response): 10 min on 16 vCPUs (AMD EPYC).", "Together these used 4.5 vCPU-hours."]}}